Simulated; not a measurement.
{"formula": "BPO4", "space_group": "I-4", "property": "the band gap in LAK, TASK, mTASK or HLE17, semilocal stand-ins for a hybrid", "method": {"name": "a meta-GGA made for gaps, starting from the crystal as relaxed in r²SCAN", "program": "VASP 6.6.1", "settings": {"functional": "mTASK"}, "run_in": "mTASK", "in_general": "Each meta-GGA is self-consistent on the ground state's structure and magnetic order, without spin–orbit coupling. In our tests against measured gaps, mean errors for s–p semiconductors and wide-gap insulators were: TASK +0.1 and −0.5 eV, mTASK +0.4 and +0.5, LAK −0.2 and −2.4, HLE17 −0.3 and −1.7, and r²SCAN −0.6 and −2.5. All were low for oxides with empty d shells, and TASK averaged −0.7 in oxides and fluorides. VASP gives the levels, and our own scripts find the band edges. Any check in GPAW calls Libxc through a wrapper of our own for LAK and HLE17, and makes some of its PAW files afresh."}, "values": {"band_gap_in_mTASK_in_eV": 10.97, "excess_of_the_least_direct_gap_over_the_band_gap_in_mTASK_in_eV": 0.17}, "structure": {"cell": {"a": 4.352, "c": 6.659}, "sites": [["B", "2a", 0, 0, 0], ["P", "2c", 0, 0.5, 0.25], ["O", "8g", 0.1387, 0.2414, 0.1231]], "relaxed_in": "r²SCAN", "starting_structure": "a measured one from the Crystallography Open Database"}, "notes_on_the_results": {"notes": ["Band gap in mTASK, by VASP, on the structure that r²SCAN gave: 10.97 eV, indirect, from the zone-boundary point k = (0, 0, 1) to Γ. The least direct gap is 11.14 eV, at Γ. Here k is in the reciprocal axes of the conventional cell.", "Band gap in r²SCAN itself, by our DFT code in the ground state: 8.26 eV, indirect, from the zone-boundary point k = (0, 0, 1) to Γ."]}, "run_times": {"this_calculation": ["VASP, mTASK ground state and band-edge search (6 atoms, 144 k-points): 40 s on 16 vCPUs (Intel Xeon)."]}}